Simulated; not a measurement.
{"material": "amorphous SiO₂/largely crystalline HfO₂ with an oxide layer of 50% Al and 50% Tc", "family": "dipole layers between amorphous silica and largely crystalline hafnia", "design": {"dopant": "Tc", "codopant": "Al", "share": 50}, "added_cations_1e14_per_cm2": {"Al": 3.63, "Tc": 3.63}, "method": "Learned potentials made this structure. NEP89 quenched the two films, and PET-MAD relaxed them, and then, with every mass set to 25 u, melted the middle of the stack at 5000 K, held it at 3200 K for 4.5 ps, cooled it to 1400 K in 9 ps and then to 100 K, and relaxed it. r²SCAN at 500 eV (PAW, Γ point, dipole correction) then relaxed it for up to 12 steps, towards 0.12 eV/Å. Atoms tagged 0 stayed where the potentials put them, and those tagged 2 moved as one body. The undoped stacks' and crystalline oxides' values were calculated beforehand in the DFT code, with the same PAW files. A threshold shift is the vacuum step of a blank, which is the same stack with a layer of HfO₂, less this stack's. In trials with Tc alone, no chain of bonds joined the silica to the hafnia in 8 of 11 cells. The shift of such a cell is that of two separate faces with the oxide between them, and not of a bonded gate stack.", "check_against_measurements": "This method missed its check: for six elements, differences between mean shifts were 0.32 V off, where 0.25 was allowed and predicting no change gives 0.44. That supports a large change's direction, and not its size. The other quantities are unchecked. Measured with Al alone, in other stacks: +40 mV for each 10¹⁴/cm² (Suarez-Segovia et al., IEEE Electron Device Letters), and +0.12 V for 0.56 nm of its oxide (Zheng et al., IEEE Transactions on Electron Devices, 2022). No measured shift was compared for Tc.", "limits": "There is no silicon channel, gate metal or fixed charge, and the layer was put at the interface by hand. The potentials have no explicit long-range electrostatics. PET-MAD's energies favour large dipoles more than r²SCAN's do, so it probably exaggerates differences between layers. The slab's free faces can set its gap. The melt's height is fixed by an assumed volume for each oxide, which the added thickness mostly repeats.", "note": "This is one small glass. Its step scatters from glass to glass by 0.6 to 1.2 V, depending on the layer, so only the mean of many is a prediction. A state's shares are as the DFT code divides it among the atoms, and another division would give other shares.", "zero_of_the_shifts": "The blank only adds HfO₂ to HfO₂, which should shift nothing, yet its vacuum step lies 0.26 ± 0.05 V from that of the stack with no layer, for an unknown cause. So the zero of these shifts is unsure by about that much, and those from the blank were mostly more negative than the measured ones.", "left_out_of_the_mean_because": "the gap was under 0.2 eV", "r2SCAN": {"vacuum_step_hafnia_less_silica_eV": 0.564, "slab_gap_eV": 0.046, "highest_filled_state_shares": {"O": 0.95, "Si": 0.0, "Hf": 0.04, "Al": 0.01, "Tc": 0.0}, "lowest_empty_state_shares": {"O": 0.48, "Si": 0.02, "Hf": 0.0, "Al": 0.0, "Tc": 0.5}, "threshold_shift_V": -1.58, "largest_force_left_eV_per_angstrom": 0.096, "dopants": {"Al": {"effective_coordination_number": 4.07, "oxygen_bond_angstrom": 1.808, "share_of_its_oxygens_on_Si": 0.19, "share_of_its_oxygens_on_Hf": 0.75}, "Tc": {"effective_coordination_number": 3.93, "oxygen_bond_angstrom": 1.728, "share_of_its_oxygens_on_Si": 0.18, "share_of_its_oxygens_on_Hf": 0.29}}, "Si_O_Si_bridges": 43, "oxygens_on_one_Si": 10, "O_O_bonds": 0}, "structure_from_the_learned_potentials": {"cell_angstrom": [10.5, 10.5, 30.0], "elements": "O Si O O O Si Si Si Si O O Si O O O O Si O O O O O O Si O Si O O O O O Si O O O O Si O O Si O O Si O Si Si O O O Si Si Si Si O Si Si O Si O O O Si Si O O O O O O O O O O Hf O O O Hf Hf Hf O O O Hf O O O O Hf Hf Hf Hf O Hf Hf O O O O O Hf Hf O O O Hf Hf Hf O O O O O O O Hf O O O O O O O Hf O O Hf Hf Hf O O Hf O O O O Hf O O O O O O Hf O O O O Al O O Al O O O O O O O Tc O Tc Tc O O Al O O Tc Al O O", "tags": "1001110111111100000110001101011101111010101110000101000111010000011100012222111221212111111121221122212122212222111211122112121221112211221122121111111111111111111111111111", "positions_angstrom": [[3.918, 10.051, 11.884], [4.524, 10.298, 5.683], [1.972, 4.996, 6.229], [3.1, 0.099, 9.438], [8.671, 6.241, 12.81], [4.902, 2.237, 11.265], [3.104, 3.962, 6.8], [8.042, 10.278, 12.602], [5.214, 9.181, 11.409], [1.278, 0.207, 11.374], [9.409, 6.566, 10.221], [6.882, 7.249, 16.782], [3.307, 1.897, 11.396], [7.652, 2.446, 9.442], [4.598, 0.019, 7.321], [3.506, 0.895, 5.02], [0.924, 6.164, 6.695], [7.426, 4.479, 6.076], [9.435, 8.549, 8.393], [1.71, 5.967, 12.915], [6.665, 9.572, 12.048], [1.912, 10.171, 6.625], [0.801, 6.593, 8.264], [9.848, 1.529, 6.028], [1.244, 10.044, 15.335], [5.226, 4.011, 13.567], [3.828, 8.836, 5.459], [8.09, 1.232, 11.86], [4.62, 3.964, 6.132], [5.528, 2.674, 12.682], [4.563, 6.003, 10.193], [10.324, 7.482, 9.247], [3.237, 8.404, 7.978], [5.838, 1.106, 10.561], [2.506, 4.474, 10.753], [6.891, 6.991, 11.013], [2.847, 0.388, 11.002], [7.57, 10.186, 7.277], [5.964, 3.954, 14.962], [2.565, 8.672, 6.503], [9.388, 9.482, 12.039], [9.697, 3.078, 6.434], [7.492, 1.178, 10.364], [4.745, 7.771, 12.061], [5.441, 6.45, 11.495], [2.15, 1.126, 5.903], [9.974, 0.565, 7.341], [9.91, 5.659, 6.311], [6.497, 2.114, 6.664], [3.846, 4.636, 9.768], [7.138, 0.727, 6.093], [0.414, 9.342, 11.553], [8.919, 4.444, 6.782], [8.658, 4.427, 8.401], [4.135, 9.626, 8.606], [7.406, 4.012, 9.286], [5.195, 9.105, 9.741], [8.244, 6.125, 11.268], [6.092, 4.233, 8.279], [7.151, 7.504, 15.169], [2.488, 2.455, 6.799], [8.942, 10.105, 8.159], [6.124, 3.7, 6.735], [1.508, 7.546, 6.021], [8.492, 1.073, 5.248], [7.647, 4.667, 10.746], [8.4, 0.052, 9.626], [0.695, 8.415, 10.268], [3.309, 4.565, 8.265], [6.03, 0.002, 5.147], [0.724, 1.404, 5.17], [4.861, 3.486, 10.26], [3.517, 2.593, 23.162], [5.267, 3.709, 23.443], [0.02, 5.12, 22.961], [5.26, 5.08, 24.912], [3.7, 6.325, 19.145], [3.539, 10.433, 20.845], [10.387, 5.044, 20.643], [7.02, 1.126, 24.553], [7.018, 10.37, 22.971], [7.077, 1.223, 20.108], [1.766, 10.33, 24.925], [3.554, 5.118, 20.819], [7.014, 7.844, 23.154], [3.885, 6.27, 15.586], [3.583, 8.917, 19.438], [1.641, 6.282, 20.671], [5.372, 7.788, 19.613], [1.922, 7.794, 19.451], [8.386, 2.042, 18.719], [6.491, 3.886, 16.928], [3.505, 5.12, 22.962], [5.372, 2.485, 19.765], [8.771, 3.708, 23.446], [8.764, 5.083, 24.913], [1.828, 9.141, 21.314], [6.948, 3.806, 19.294], [8.772, 10.331, 24.923], [5.268, 10.331, 24.926], [5.265, 8.961, 23.453], [8.674, 7.813, 19.547], [3.514, 10.369, 22.969], [9.569, 8.345, 14.837], [0.02, 2.593, 23.164], [3.511, 6.371, 24.547], [1.768, 3.711, 23.45], [0.102, 10.303, 20.807], [0.019, 10.371, 22.965], [0.013, 7.845, 23.157], [5.271, 2.273, 24.972], [1.76, 7.524, 24.976], [8.75, 3.956, 21.314], [5.48, 7.62, 17.46], [5.318, 3.952, 21.296], [3.518, 1.124, 24.553], [0.35, 3.599, 19.31], [6.174, 2.066, 17.71], [4.813, 4.765, 17.55], [1.77, 2.273, 24.98], [5.265, 7.521, 24.975], [0.832, 3.416, 12.817], [0.096, 8.777, 19.382], [7.012, 6.374, 24.542], [1.756, 3.896, 21.402], [7.01, 5.119, 22.957], [7.994, 9.841, 16.078], [8.765, 8.961, 23.449], [0.019, 1.122, 24.553], [8.87, 6.513, 21.068], [6.067, 10.305, 16.315], [7.09, 5.21, 20.839], [7.021, 2.594, 23.159], [8.761, 7.523, 24.974], [3.432, 3.421, 19.571], [4.02, 1.83, 16.076], [1.763, 8.961, 23.45], [3.513, 7.844, 23.163], [8.741, 9.383, 21.279], [8.135, 8.21, 17.359], [1.764, 5.081, 24.923], [8.768, 2.274, 24.98], [4.777, 1.364, 21.24], [0.013, 6.375, 24.546], [1.195, 8.608, 12.808], [9.564, 5.727, 15.588], [8.641, 0.678, 17.246], [3.518, 9.824, 16.744], [8.631, 6.68, 14.519], [5.341, 9.261, 21.321], [4.252, 0.85, 18.761], [1.772, 2.812, 19.979], [7.008, 9.061, 19.544], [9.763, 1.184, 19.788], [8.093, 10.442, 14.175], [3.531, 3.971, 13.619], [2.232, 4.651, 16.92], [5.504, 5.324, 12.654], [5.212, 6.426, 21.113], [2.138, 4.407, 12.539], [9.754, 6.042, 18.704], [3.377, 5.852, 17.137], [0.797, 8.626, 14.572], [1.844, 1.096, 20.434], [1.603, 7.318, 15.166], [9.178, 5.244, 17.209], [7.378, 5.721, 17.011], [8.564, 3.553, 17.263], [4.598, 0.567, 17.021], [6.995, 10.163, 21.0], [2.208, 7.231, 17.527], [7.03, 6.573, 19.364]]}, "structure_after_r2SCAN": {"cell_angstrom": [10.5, 10.5, 30.0], "elements": "O Si O O O Si Si Si Si O O Si O O O O Si O O O O O O Si O Si O O O O O Si O O O O Si O O Si O O Si O Si Si O O O Si Si Si Si O Si Si O Si O O O Si Si O O O O O O O O O O Hf O O O Hf Hf Hf O O O Hf O O O O Hf Hf Hf Hf O Hf Hf O O O O O Hf Hf O O O Hf Hf Hf O O O O O O O Hf O O O O O O O Hf O O Hf Hf Hf O O Hf O O O O Hf O O O O O O Hf O O O O Al O O Al O O O O O O O Tc O Tc Tc O O Al O O Tc Al O O", "tags": "1001110111111100000110001101011101111010101110000101000111010000011100012222111221212111111121221122212122212222111211122112121221112211221122121111111111111111111111111111", "positions_angstrom": [[3.858, 10.001, 11.853], [4.524, 10.298, 5.683], [1.972, 4.996, 6.229], [3.058, 0.061, 9.412], [8.866, 6.004, 12.681], [4.84, 2.136, 11.132], [3.104, 3.962, 6.8], [7.988, 10.141, 12.634], [5.149, 9.11, 11.412], [1.212, 0.11, 11.352], [9.299, 6.527, 10.098], [6.744, 6.629, 16.431], [3.235, 1.837, 11.304], [7.663, 2.415, 9.482], [4.598, 0.019, 7.321], [3.506, 0.895, 5.02], [0.924, 6.164, 6.695], [7.426, 4.479, 6.076], [9.435, 8.549, 8.393], [1.387, 5.54, 13.095], [6.581, 9.509, 12.061], [1.912, 10.171, 6.625], [0.801, 6.593, 8.264], [9.848, 1.529, 6.028], [0.93, 9.91, 15.435], [5.108, 3.82, 13.474], [3.828, 8.836, 5.459], [8.018, 1.115, 11.905], [4.62, 3.964, 6.132], [5.491, 2.562, 12.523], [4.624, 5.944, 10.18], [10.293, 7.454, 9.238], [3.237, 8.404, 7.978], [5.814, 1.028, 10.449], [2.479, 4.525, 10.758], [6.882, 6.929, 11.187], [2.771, 0.317, 10.978], [7.57, 10.186, 7.277], [5.801, 3.616, 14.845], [2.565, 8.672, 6.503], [9.313, 9.366, 11.982], [9.697, 3.078, 6.434], [7.476, 1.126, 10.386], [4.664, 7.701, 12.05], [5.405, 6.376, 11.554], [2.15, 1.126, 5.903], [9.974, 0.565, 7.341], [9.91, 5.659, 6.311], [6.497, 2.114, 6.664], [3.832, 4.625, 9.766], [7.138, 0.727, 6.093], [0.357, 9.243, 11.58], [8.919, 4.444, 6.782], [8.658, 4.427, 8.401], [4.135, 9.626, 8.606], [7.401, 3.969, 9.267], [5.164, 9.058, 9.739], [8.239, 6.044, 11.229], [6.092, 4.233, 8.279], [7.101, 6.903, 14.848], [2.488, 2.455, 6.799], [8.942, 10.105, 8.159], [6.124, 3.7, 6.735], [1.508, 7.546, 6.021], [8.492, 1.073, 5.248], [7.568, 4.63, 10.714], [8.419, 0.046, 9.624], [0.67, 8.299, 10.312], [3.309, 4.565, 8.265], [6.03, 0.002, 5.147], [0.724, 1.404, 5.17], [4.776, 3.39, 10.146], [3.15, 1.65, 22.772], [4.9, 2.767, 23.054], [-0.347, 4.177, 22.572], [4.893, 4.138, 24.522], [3.283, 5.487, 18.738], [3.175, 9.51, 20.451], [10.037, 4.226, 20.336], [6.653, 0.184, 24.163], [6.651, 9.427, 22.581], [6.772, 0.494, 19.774], [1.399, 9.388, 24.535], [3.184, 4.231, 20.436], [6.648, 6.901, 22.764], [3.418, 5.497, 15.313], [3.181, 8.042, 18.988], [1.302, 5.407, 20.356], [5.022, 6.978, 19.174], [1.531, 6.891, 19.076], [8.359, 1.626, 18.858], [6.313, 3.234, 16.789], [3.138, 4.178, 22.572], [5.018, 1.599, 19.358], [8.404, 2.766, 23.056], [8.397, 4.14, 24.524], [1.493, 8.207, 20.936], [6.568, 3.048, 18.924], [8.406, 9.388, 24.533], [4.901, 9.389, 24.536], [4.898, 8.019, 23.064], [8.324, 7.026, 19.272], [3.147, 9.426, 22.58], [9.578, 7.895, 14.846], [-0.347, 1.651, 22.774], [3.144, 5.429, 24.157], [1.401, 2.768, 23.06], [-0.22, 9.399, 20.489], [-0.348, 9.428, 22.576], [-0.354, 6.902, 22.767], [4.904, 1.331, 24.583], [1.393, 6.581, 24.587], [8.366, 3.018, 20.787], [5.321, 6.938, 17.075], [4.944, 3.054, 20.9], [3.152, 0.181, 24.163], [-0.134, 2.626, 18.973], [5.614, 1.428, 17.251], [4.494, 4.056, 17.228], [1.403, 1.33, 24.59], [4.898, 6.578, 24.585], [0.771, 3.0, 12.521], [-0.26, 7.952, 18.994], [6.645, 5.431, 24.152], [1.353, 2.986, 20.999], [6.643, 4.177, 22.568], [7.903, 9.405, 16.098], [8.398, 8.019, 23.06], [-0.348, 0.18, 24.164], [8.499, 5.62, 20.777], [5.96, 9.69, 16.022], [6.675, 4.415, 20.495], [6.654, 1.652, 22.769], [8.394, 6.581, 24.584], [3.024, 2.568, 19.181], [3.672, 0.938, 15.506], [1.396, 8.019, 23.06], [3.146, 6.902, 22.773], [8.388, 8.457, 20.898], [7.959, 7.584, 17.105], [1.397, 4.139, 24.534], [8.402, 1.331, 24.59], [4.44, 0.431, 20.809], [-0.354, 5.433, 24.157], [1.122, 8.533, 12.856], [9.558, 5.15, 15.394], [8.495, 0.137, 17.366], [3.469, 8.947, 16.318], [8.685, 6.222, 14.409], [4.958, 8.352, 20.917], [3.886, 0.028, 18.318], [1.386, 1.896, 19.596], [6.637, 8.294, 19.179], [9.381, 0.482, 20.047], [8.134, 10.149, 14.205], [3.392, 3.658, 13.462], [1.95, 3.546, 16.502], [5.328, 5.195, 12.648], [4.83, 5.544, 20.673], [1.988, 4.127, 12.468], [9.526, 5.249, 18.481], [2.931, 4.873, 16.806], [0.735, 8.461, 14.628], [1.5, 0.167, 19.974], [1.798, 7.356, 15.212], [9.007, 4.551, 16.924], [7.254, 5.105, 16.69], [8.347, 2.891, 17.055], [4.357, -0.155, 16.584], [6.613, 9.384, 20.625], [1.591, 6.101, 17.189], [6.706, 5.787, 19.036]]}, "run_times": ["melt and quench of 2 cells with the learned potential PET-MAD, 64 runs (172 atoms): 3,551 to 6,414 s each on 4 vCPUs (AMD EPYC, Intel Xeon).", "r²SCAN relaxation, 128 runs (172 atoms): 168 to 1,793 s each on 16 vCPUs (AMD EPYC, Intel Xeon).", "HSE06 single point, 2 runs (172 atoms): 1,101 to 1,253 s each on 16 vCPUs (AMD EPYC, Intel Xeon)."]}